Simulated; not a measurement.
{"material": "amorphous Ca₄₀Si₃₈Al₂₂ oxynitride with 33% N", "nominal_atomic_percent": {"Al": 9.65, "Ca": 17.55, "N": 18.52, "O": 37.6, "Si": 16.67}, "how_its_cells_were_made": "The learned potential PET-MAD-S 1.6 cooled 6 melts of about 99 atoms (starting temperature 3700 to 4300 K) at 81 to 95 K/ps, with its pressure corrected to DFT's, to 45% of their starting temperature, and then to 300 K in a few ps. VASP, in r²SCAN+rVV10 without spin, then relaxed each glass's atoms and volume at 0 K. Springs kept the hot anions from pairing. So fast a quench leaves more disorder than a real glass has, and the composition may really crystallise or unmix.", "cell": "Number 4 of 6. One cell's values scatter about the glass's.", "atoms_in_the_cell": {"Al": 9, "Ca": 18, "N": 19, "O": 39, "Si": 18}, "structure": {"method": "A learned potential's quench, last relaxed in r²SCAN+rVV10 by our DFT code.", "cubic_cell_side_angstrom": 11.0, "positions_angstrom": {"Al": [[3.72, 4.16, 0.66], [0.48, 7.45, 6.46], [6.6, 10.7, 5.62], [9.94, 2.17, 8.48], [3.21, 6.51, 2.77], [5.47, 5.34, 3.42], [2.58, 9.15, 7.68], [8.95, 9.02, 6.58], [9.48, 9.21, 1.31]], "Ca": [[6.1, 6.31, 0.34], [10.63, 0.5, 3.34], [7.76, 6.21, 7.96], [6.75, 3.32, 6.21], [2.08, 2.55, 4.49], [6.9, 10.73, 1.22], [8.86, 4.47, 10.75], [5.27, 8.31, 6.82], [1.71, 8.84, 1.02], [3.17, 6.33, 9.14], [10.81, 10.24, 9.08], [2.09, 9.4, 4.4], [7.99, 3.52, 2.84], [10.72, 7.13, 9.68], [7.12, 0.32, 8.84], [0.84, 2.56, 0.46], [4.37, 1.0, 7.31], [5.99, 2.55, 0.37]], "N": [[4.71, 4.57, 10.23], [6.3, 7.91, 9.27], [8.43, 10.66, 5.84], [1.58, 6.63, 5.16], [1.46, 6.1, 2.49], [2.29, 2.09, 6.84], [10.51, 8.76, 5.56], [5.92, 3.75, 4.02], [5.84, 1.31, 5.28], [10.63, 0.91, 7.25], [8.65, 4.58, 5.24], [4.42, 8.19, 0.37], [8.89, 8.92, 8.45], [8.54, 8.76, 3.04], [3.51, 10.59, 1.73], [1.63, 4.71, 8.13], [10.27, 6.09, 7.0], [10.34, 1.34, 10.07], [10.06, 6.62, 4.05]], "O": [[1.85, 10.73, 7.88], [10.03, 3.95, 8.77], [4.2, 3.68, 7.64], [7.78, 1.37, 10.86], [9.57, 2.04, 4.87], [1.59, 1.46, 2.32], [8.14, 7.32, 5.98], [8.42, 1.99, 7.42], [3.68, 2.38, 0.94], [9.39, 0.02, 1.44], [5.87, 9.19, 2.43], [6.6, 4.45, 8.22], [6.42, 1.61, 2.48], [6.5, 6.78, 3.24], [0.18, 4.2, 4.07], [3.82, 8.8, 8.85], [9.69, 2.58, 1.39], [8.49, 6.67, 10.01], [3.83, 6.5, 6.93], [5.92, 10.39, 7.23], [10.62, 5.45, 0.46], [3.92, 1.8, 3.43], [2.81, 4.34, 5.67], [2.02, 4.4, 0.52], [6.39, 9.05, 4.87], [3.31, 9.23, 6.13], [8.06, 8.99, 0.19], [1.22, 0.42, 5.12], [5.63, 2.16, 9.05], [4.31, 5.35, 1.94], [4.06, 6.12, 4.3], [10.91, 3.5, 6.48], [0.05, 9.14, 2.86], [1.71, 6.89, 10.87], [5.64, 10.4, 10.29], [3.34, 8.24, 2.77], [10.74, 8.97, 0.06], [7.13, 4.41, 1.06], [1.23, 8.03, 7.97]], "Si": [[10.02, 3.63, 5.15], [5.07, 8.91, 9.96], [9.22, 6.16, 5.51], [3.08, 5.97, 5.64], [6.9, 8.36, 3.47], [0.59, 5.88, 3.92], [5.29, 3.75, 8.87], [0.03, 4.66, 7.64], [5.55, 2.1, 3.82], [9.23, 1.02, 6.3], [4.36, 9.13, 1.76], [1.24, 0.79, 6.74], [3.22, 1.19, 2.04], [7.93, 8.25, 9.72], [1.13, 5.73, 0.85], [9.3, 1.33, 0.4], [9.99, 8.38, 3.94], [2.61, 3.67, 7.21]]}}, "density": {"method": "The volume that VASP's r²SCAN+rVV10 gave after the learned potential's quench.", "known_error": "It was 4% from the measured density (root mean square) in 45 oxide glasses and dense films.", "g_per_cm3": 2.94}, "thermal_conductivity": {"method": "Calculated by the harmonic theory of Allen and Feldman, in r²SCAN+rVV10 without spin, by our plane-wave PAW DFT code. That relaxed the cell's atoms again at its volume, to 0.003 eV/Å, and found its force constants by perturbation theory, at 500 eV and Γ. They were interpolated to 4×4×4 wavevectors, with the long-ranged forces of the Born charges. A mode's diffusivity sums its couplings to the others by the heat flux, and we gave that sum's delta function a Gaussian's standard deviation of 1.3 meV, which is four spacings of the lower half of the modes. The modes have Bose–Einstein statistics, and the structure is frozen at every temperature. Anharmonicity, the long free paths of sound waves, any electrons' heat and a film's interfaces are left out.", "known_error": "It usually reads low, and it failed its check on films. For about 55 bulk oxide glasses at room temperature, it gave a median 0.8 of the measured value, and 0.65 to 1.1 for eight in ten. About a quarter of those were measured as diffusivities, which we multiplied by our own heat capacities. For 19 oxide and nitride films the median was 0.8 too, but that range was 0.5 to 1.6, and it predicted the changes between one laboratory's films no better than assuming none. In–Zn and In–Ga–Zn oxides read 0.45 to 0.75, and no oxide of Hf or Zr could be checked. Other temperatures are nearly unchecked, and the cold values can be much lower still, as Si₃N₄'s was at 100 K.", "cautions": ["Some of these results are doubtful; see the notes after them."], "at_300_k_w_per_m_k": 1.04, "along_x_y_and_z_at_300_k_w_per_m_k": [1.02, 1.09, 0.99], "by_temperature_w_per_m_k": {"100 K": 0.515, "150 K": 0.727, "200 K": 0.869, "250 K": 0.967, "300 K": 1.04, "400 K": 1.12, "500 K": 1.18, "600 K": 1.21}, "notes_on_the_results": {"cautions": ["In this cell, some interpolated modes away from Γ are imaginary, and are left out.", "In this cell, halving or doubling the Gaussian changes the value at 100 K by 12%."]}}, "dielectric_response": {"method": "Perturbation theory in r²SCAN+rVV10 by our DFT code, on a shifted 2×2×2 mesh, with the ions' part from the harmonic modes at Γ. One soft mode can dominate that part in a cell.", "known_error": "These weren't themselves checked against measurements. In 356 oxide cells both constants were a median 2% above those of a method in VASP, whose static constant erred by about 25% against measured oxides. That one was 1.6 to 1.8 times too high for five of nine films with much La or Zr, and only 0.4 to 0.6 of the four highest measured constants, those of Nb₂O₅, SrTa₂O₆, LaLuO₃ and a bismuth borate.", "electronic_dielectric_constant": 3.22, "static_dielectric_constant": 11.2, "mean_born_charges_e": {"Al": 2.62, "Ca": 2.37, "N": -2.25, "O": -2.0, "Si": 3.03}}, "run_times": ["r²SCAN+rVV10 relaxation, perturbation theory with a field and Allen–Feldman sums in our DFT code (103 atoms): 442 s on 16 vCPUs (AMD EPYC)."]}